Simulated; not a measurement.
{"formula": "LaY2Sc2", "space_group": "P4/mbm", "property": "orbital make-up of the electronic states", "method": {"name": "r²SCAN, with Löwdin's projections of the states", "program": "our DFT code", "known_error": "In our tests on 61 crystals, our DFT code and VASP agreed within 0.05 eV on a centre and 1 point on a share nine times in ten, but another choice of orbitals often changes a share by 10 to 60% of itself, and typically moves a centre by 0.1 eV, or by 0.3 for an early metal's d and 0.7 for a metal's p."}, "notes": ["Our DFT code projects the states on free atoms' orbitals, made orthogonal by Löwdin's method, and our own script averages over energy, so counts and shares are approximate."], "caution": "The crystal's structure or ground state is in some doubt; see the notes after the results.", "structure": {"cell": {"a": 9.347, "c": 3.608}, "sites": [["La", "2a", 0, 0, 0], ["Y", "4h", 0.1745, 0.6745, 0.5], ["Sc", "4g", 0.381, 0.881, 0]], "relaxed_in": "r²SCAN", "starting_structure": "a calculated one from the Alexandria database"}, "values": {"filled_shells": null, "shares_at_the_fermi_level_percent": null}, "ground_state": {"method": "r²SCAN", "program": "our DFT code", "energy_above_hull_meV_per_atom": 108, "magnetic_order": "ferrimagnetic", "kind_of_order_is_decided_in_this_method": false}, "notes_on_the_results": {"notes": ["A run for this analysis departs from the ground state's: a moment differs by 0.16 μB. So one of the two isn't converged, or they are in different states. For that reason its figures, which follow, don't count as the crystal's values. Filled states per atom, of the shells that this analysis covers, with their centre, and in brackets their mean energies around the 10% and the 90% mark: La 5d, 2.3 electrons at −0.97 eV (−2.05 to −0.29); La 4f, 0.1 electrons at −0.47 eV (−1.29 to −0.07); Y 4d, 2.1 electrons at −0.82 eV (−1.88 to −0.17); Sc 3d, 1.8 electrons at −0.69 eV (−1.59 to −0.15). Energies are from the Fermi level, and states are counted down to −12 eV, or −17 for La 5d, Y 4d and Sc 3d. A shell may have gaps between its marks, and a little weight in a distant band can pull either one far out. The d shells of La, Y and Sc are wide enough to take in part of their neighbours' states, so their counts can be too high. The f shell of La is empty in the free atom, so what is counted in it is mixed in from other states, and depends much on the projection.", "A run for this analysis departs from the ground state's: a moment differs by 0.16 μB. So one of the two isn't converged, or they are in different states. For that reason its figures, which follow, don't count as the crystal's values. States at the Fermi level, per eV and per atom of each element: La 5d 0.694, La 4f 0.124, Y 4d 0.930 and Sc 3d 0.924. So the states there are 13% La 5d, 2% La 4f, 35% Y 4d, 35% Sc 3d and 14% in other orbitals. The d shells of La, Y and Sc are wide enough to take in part of their neighbours' states, so their shares can be too high. All the states, of both spins, per eV and atom: 1.058 at the Fermi level. Below it they average 1.463 over 0.3 eV and 1.344 over 1.5 eV, and above it 1.494 and 1.611. Within 1.5 eV of the Fermi level, and averaged over about 0.1 eV, that density is highest (2.90) at the upper end of that range. It is lowest (0.82) at the lower end of that range.", "The remaining notes are on the crystal's structure and ground state.", "The magnetic order is undecided, since the lowest states are too close to rank with confidence. DFT often gives a metal weak moments that the real one lacks, so this one's may not be real."]}, "run_times": {"this_property": ["Our DFT code, r²SCAN single point with density of states, 4 runs (10 atoms, 882-point k-mesh for the density of states, spin-polarised): from 89 s (160 k-points) to 2.8 min (540 k-points) on 16 vCPUs (Intel Xeon), summing to 7.8 min."]}}